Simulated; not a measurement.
{"reaction": "IrCp(C2H4)2 → IrCp(C2H4) + C2H4", "what": "Loss of C2H4 from (cyclopentadienyl)bis(ethylene)iridium as a neutral molecule, in the gas", "ligands": {"Cp": "cyclopentadienyl", "C2H4": "ethylene"}, "about": "Each species is calculated as one uncharged molecule in vacuum, in its lowest form found, whatever its form in a real solid, liquid or vapour. Molecules are chosen to fill series, and some have never been made.", "series": ["Loss of C2H4 from MCp(C2H4)2 as a neutral molecule, in the gas", "Loss of C2H4 from Ir(C2H4)2Z as a neutral molecule, in the gas"], "method": {"program": "The DFT code, in Gaussian basis sets, with all electrons and scalar relativity (X2C).", "structures": "Shapes, conformers and spins were searched with the learned potential OrbMol-v2. The lowest few of each spin were then relaxed in PBE0-D3(BJ), which also gave the harmonic vibrations. That used x2c-TZVPPall on C and H, and the energies' basis on other atoms.", "energies": "Single points on those structures, each with a search for lower electronic states, in x2c-TZVPPall (quadruple zeta from K on) with added diffuse functions, and with no counterpoise correction. Open shells are unrestricted, and so is a singlet where that lowers it. Each species has the spin that is lowest in ωB97M-V, which is the main method. ωB97M(2) is a double hybrid. Its second-order term can fail badly for a partly filled d shell, above all in the first row.", "CCSD(T)": "On restricted Hartree–Fock orbitals, in x2c-TZVPPall, plus MP2's change on going to x2c-QZVPPall with added diffuse functions. Hf to Hg instead have cc-pwCVTZ-PP and cc-pwCVQZ-PP, with core potentials. The valence is correlated, with any shells just under it, and the rest is frozen. It isn't extrapolated to a complete basis.", "thermal_terms": "An ideal gas at 1 bar, of rigid rotors with PBE0-D3(BJ)'s unscaled harmonic vibrations. The entropy of modes under about 100 cm⁻¹ is damped by Grimme's formula. Only one conformer counts, so entropies and free energies of floppy molecules are rough. All the methods share these terms, and the spin–orbit shift.", "charges_and_bond_orders": "Intrinsic charges and spin populations come from the DFT code's own form of intrinsic atomic orbitals, and bond orders are Wiberg–Mayer indices in similar orbitals.", "spin_orbit_coupling": "Its shift is that of self-consistent two-component PBE0, in a triple-zeta basis with spin–orbit core potentials on heavy atoms. A light degenerate radical has its first-order lowering instead, and a free F, Cl or Br atom has its hydride's shift plus that lowering (an atom's from the DFT code's built-in PBE atom)."}, "check_against_measurements": "This reaction counts as unchecked, as the check had too few cases like it. On 25 measured binding enthalpies of neutral ligands (mostly CO on transition metals, and amines and ethers on group 13), ωB97M-V is off by a mean of 13 kJ/mol (12%), and misses the marks that were set beforehand.", "check_of_the_search": "Of 139 random reactions that were searched again, with 2.5 times the effort and other random starts, 0 of 263 species and 2 of 32 saddles came out over 4 kJ/mol lower. The largest fall in a barrier was 41 kJ/mol (13%). The reaction enthalpies moved by a mean of 0.1 kJ/mol (0.04%). That leaves out 1 whose repeat hadn't ended.", "products_less_reactants": {"enthalpy_at_298_K_kJ_per_mol": {"ωB97M-V": 202.2, "PBE0-D3(BJ)": 211.3, "r²SCAN-D4": 210.0, "ωB97M(2)": 217.7, "CCSD(T)": 205.8}, "agreement": "The 5 values agree on its sign. They span 15 kJ/mol, or 8% of ωB97M-V's.", "its_parts_kJ_per_mol": {"ωB97M-V electronic energy": 218.3, "spin–orbit shift": -4.7, "PBE0-D3(BJ) zero-point energy": -15.9, "heating to 298 K": 4.4}, "PBE0-D3(BJ)_entropy_at_298_K_J_per_mol_K": 173, "ωB97M-V_Gibbs_energy_at_1_bar_kJ_per_mol": {"298 K": 150, "500 K": 115, "700 K": 80}, "D3(BJ)_dispersion's_part_of_PBE0's_value_kJ_per_mol": 19.5}, "the_broken_bond_in_PBE0-D3(BJ)": {"ligand": "C2H4", "binds": "by 2 of its 2 possible donor atoms", "distances_Å": {"Ir–C": [2.101, 2.108]}, "sum_of_those_bonds'_orders": 1.17, "ligand's_intrinsic_charge_e": -0.27, "ligand's_Bader_charge_e": -0.2, "electronic_energy_to_part_the_unrelaxed_fragments_kJ_per_mol": 343, "their_relaxation_afterwards_kJ_per_mol": {"the rest": -47, "the ligand": -68}}, "ceilings_on_the_rate": {"method": "A rough ceiling, as no path was searched: the equilibrium constant, times the rate at which the two products would rejoin if every collision of hard spheres 5 Å across did so, and at most kT/h. A barrier to rejoining, a change of spin or the need to line up makes the real rate lower, perhaps by powers of ten. It's the forward rate alone, in the high-pressure limit, so a small molecule at a reactor's pressure can be far slower, and a surface far faster. The rates aren't checked against measurements, and an error of 10 kJ/mol changes one 8-fold at 300 °C. The methods share their entropies, whose error can be tenfold too, and isn't in the spread.", "200 °C": {"log10_of_the_rate_per_s": {"ωB97M-V": -3.3, "PBE0-D3(BJ)": -4.3, "r²SCAN-D4": -4.2, "ωB97M(2)": -5.0, "CCSD(T)": -3.7}, "spread_across_methods_in_powers_of_ten": 1.7, "in_ωB97M-V": {"set_by": "the products' parting", "ΔH_kJ_per_mol": 201, "log10_of_the_prefactor_of_exp(−ΔH/RT)_per_s": 18.9}}, "300 °C": {"log10_of_the_rate_per_s": {"ωB97M-V": 0.5, "PBE0-D3(BJ)": -0.3, "r²SCAN-D4": -0.2, "ωB97M(2)": -0.9, "CCSD(T)": 0.2}, "spread_across_methods_in_powers_of_ten": 1.4, "in_ωB97M-V": {"set_by": "the products' parting", "ΔH_kJ_per_mol": 201, "log10_of_the_prefactor_of_exp(−ΔH/RT)_per_s": 18.8}}, "400 °C": {"log10_of_the_rate_per_s": {"ωB97M-V": 3.2, "PBE0-D3(BJ)": 2.5, "r²SCAN-D4": 2.6, "ωB97M(2)": 2.0, "CCSD(T)": 2.9}, "spread_across_methods_in_powers_of_ten": 1.2, "in_ωB97M-V": {"set_by": "the products' parting", "ΔH_kJ_per_mol": 199, "log10_of_the_prefactor_of_exp(−ΔH/RT)_per_s": 18.7}}}, "species": [{"species": "IrCp(C2H4)2", "name": "(cyclopentadienyl)bis(ethylene)iridium", "formula": "C9H13Ir", "spin": "singlet", "spins_tried": ["singlet", "triplet"], "starts_relaxed": {"by the learned potential": 38, "by DFT, until clearly higher": 3}, "in_PBE0-D3(BJ)": {"bonds_to_the_centre": [{"ligand": "Cp", "count": 1, "binds": "by 5 of its 5 possible donor atoms", "distances_Å": {"Ir–C": [2.18, 2.222, 2.247, 2.249, 2.259]}, "sum_of_those_bonds'_orders": 1.27, "ligand's_intrinsic_charge_e": -0.34}, {"ligand": "C2H4", "count": 1, "binds": "by 2 of its 2 possible donor atoms", "distances_Å": {"Ir–C": [2.094, 2.098]}, "sum_of_those_bonds'_orders": 1.2, "ligand's_intrinsic_charge_e": -0.26}, {"ligand": "C2H4", "count": 1, "binds": "by 2 of its 2 possible donor atoms", "distances_Å": {"Ir–C": [2.101, 2.108]}, "sum_of_those_bonds'_orders": 1.17, "ligand's_intrinsic_charge_e": -0.27}], "angles_degrees": {"C2H4–Ir–C2H4": [93], "C2H4–Ir–Cp": [133]}, "centre's_charge_e": {"intrinsic": 0.87, "Bader": 0.6}, "dipole_moment_D": 1.59, "highest_filled_level_eV": -5.93, "orbital_gap_eV": 5.77, "zero_point_energy_kJ_per_mol": 509.7, "entropy_at_298_K_J_per_mol_K": 421, "strongest_harmonic_infrared_bands_[cm⁻¹,km/mol]": [[822, 43], [1214, 33], [3116, 65], [3126, 48], [3209, 60]], "atoms_Å": "Ir 0.000 0.000 0.000; C 2.001 0.464 0.847; C 1.116 1.491 1.262; C 0.096 0.903 2.069; C 0.341 -0.487 2.167; C 1.501 -0.771 1.381; H 2.890 0.589 0.251; H 1.198 2.538 1.015; H -0.727 1.432 2.522; H -0.245 -1.201 2.722; H 1.960 -1.741 1.264; C -0.740 -1.750 -0.880; C 0.437 -1.325 -1.567; H -1.702 -1.642 -1.371; H -0.692 -2.609 -0.217; H 0.356 -0.909 -2.565; H 1.369 -1.855 -1.398; C -0.807 1.264 -1.472; C -1.827 0.897 -0.546; H -0.826 0.835 -2.468; H -0.392 2.266 -1.444; H -2.157 1.622 0.192; H -2.607 0.208 -0.849"}}, {"species": "IrCp(C2H4)", "name": "(cyclopentadienyl)(ethylene)iridium", "formula": "C7H9Ir", "spin": "singlet", "spins_tried": ["singlet", "triplet"], "starts_relaxed": {"by the learned potential": 54, "by DFT, until clearly higher": 2}, "in_PBE0-D3(BJ)": {"bonds_to_the_centre": [{"ligand": "Cp", "count": 1, "binds": "by 5 of its 5 possible donor atoms", "distances_Å": {"Ir–C": [2.101, 2.106, 2.197, 2.249, 2.25]}, "sum_of_those_bonds'_orders": 1.9, "ligand's_intrinsic_charge_e": -0.23}, {"ligand": "C2H4", "count": 1, "binds": "by 2 of its 2 possible donor atoms", "distances_Å": {"Ir–C": [2.056, 2.056]}, "sum_of_those_bonds'_orders": 1.34, "ligand's_intrinsic_charge_e": -0.43}], "angles_degrees": {"C2H4–Ir–Cp": [158]}, "centre's_charge_e": {"intrinsic": 0.67, "Bader": 0.48}, "dipole_moment_D": 1.53, "highest_filled_level_eV": -5.52, "orbital_gap_eV": 3.47, "zero_point_energy_kJ_per_mol": 359.7, "entropy_at_298_K_J_per_mol_K": 376, "strongest_harmonic_infrared_bands_[cm⁻¹,km/mol]": [[475, 25], [806, 56], [1138, 16], [1154, 46], [3184, 18]], "atoms_Å": "Ir 0.000 0.000 0.000; C 1.138 1.715 0.448; C -0.261 1.909 0.839; C -0.542 1.039 1.919; C 0.623 0.238 2.094; C 1.696 0.725 1.288; H 1.656 2.279 -0.312; H -0.931 2.640 0.413; H -1.477 0.937 2.445; H 0.697 -0.600 2.772; H 2.705 0.348 1.267; C 0.108 -0.636 -1.952; C -1.275 -0.458 -1.546; H 0.477 -1.660 -2.032; H 0.577 0.030 -2.669; H -1.857 -1.359 -1.348; H -1.882 0.347 -1.947"}}, {"species": "C2H4", "name": "ethylene", "formula": "C2H4", "smiles": "C=C", "spin": "singlet"}], "run_times": ["search over shapes, conformers and spins, with the learned potential OrbMol-v2, 3 runs (6 to 23 atoms): 14 to 195 s each on 4 vCPUs (AMD EPYC).", "PBE0-D3(BJ) relaxations and vibrations, in the DFT code (23 atoms): 274 s on 16 vCPUs (AMD EPYC).", "single points in four functionals, with PBE0's charges and bond orders, in the DFT code (23 atoms): 140 s on 16 vCPUs (AMD EPYC).", "PBE0-D3(BJ) relaxations and vibrations, in the DFT code (17 atoms): 414 s on 8 vCPUs (AMD EPYC).", "single points in four functionals, with PBE0's charges and bond orders, in the DFT code (17 atoms): 506 s on 8 vCPUs (AMD EPYC).", "PBE0-D3(BJ) relaxations and vibrations, in the DFT code (6 atoms): 10 s on 4 vCPUs (AMD EPYC).", "single points in four functionals, with PBE0's charges and bond orders, in the DFT code (6 atoms): 17 s on 4 vCPUs (AMD EPYC).", "PBE0 single points without and with spin–orbit coupling, in the DFT code, 2 runs (17 to 23 atoms): 16 to 19 s each on 8 vCPUs (AMD EPYC).", "CCSD(T) in a triple-zeta basis, and MP2 in a quadruple-zeta one, in the DFT code (23 atoms): 29 s on one H200.", "CCSD(T) in a triple-zeta basis, and MP2 in a quadruple-zeta one, in the DFT code (17 atoms): 232 s on 32 vCPUs (AMD EPYC).", "PBE0 single points without and with spin–orbit coupling, in the DFT code (6 atoms): 3 s on 4 vCPUs (AMD EPYC).", "CCSD(T) in a triple-zeta basis, and MP2 in a quadruple-zeta one, in the DFT code (6 atoms): 5 s on 4 vCPUs (AMD EPYC).", "PBE0-D3(BJ) single points of the two unrelaxed fragments, in the DFT code (17 atoms): 64 s on 8 vCPUs (AMD EPYC)."]}